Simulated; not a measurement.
{"material": "amorphous SiO₂/largely crystalline HfO₂ with an oxide layer of 75% Zr and 25% P", "family": "dipole layers between amorphous silica and largely crystalline hafnia", "design": {"dopant": "P", "codopant": "Zr", "share": 75}, "added_cations_1e14_per_cm2": {"P": 1.81, "Zr": 5.44}, "method": "Learned potentials made this structure. NEP89 quenched the two films, and PET-MAD relaxed them, and then, with every mass set to 25 u, melted the middle of the stack at 5000 K, held it at 3200 K for 4.5 ps, cooled it to 1400 K in 9 ps and then to 100 K, and relaxed it. r²SCAN at 500 eV (PAW, Γ point, dipole correction) then relaxed it for up to 12 steps, towards 0.12 eV/Å. Atoms tagged 0 stayed where the potentials put them, and those tagged 2 moved as one body. The undoped stacks' and crystalline oxides' values were calculated beforehand in the DFT code, with the same PAW files. A threshold shift is the vacuum step of a blank, which is the same stack with a layer of HfO₂, less this stack's. In trials with P alone, no chain of bonds joined the silica to the hafnia in 3 of 16 cells. The shift of such a cell is that of two separate faces with the oxide between them, and not of a bonded gate stack.", "check_against_measurements": "This method missed its check: for six elements, differences between mean shifts were 0.32 V off, where 0.25 was allowed and predicting no change gives 0.44. That supports a large change's direction, and not its size. The other quantities are unchecked. No measured shift was compared for P. No measured shift was compared for Zr.", "limits": "There is no silicon channel, gate metal or fixed charge, and the layer was put at the interface by hand. The potentials have no explicit long-range electrostatics. PET-MAD's energies favour large dipoles more than r²SCAN's do, so it probably exaggerates differences between layers. The slab's free faces can set its gap. The melt's height is fixed by an assumed volume for each oxide, which the added thickness mostly repeats.", "note": "This is one small glass. Its step scatters from glass to glass by 0.6 to 1.2 V, depending on the layer, so only the mean of many is a prediction. A state's shares are as the DFT code divides it among the atoms, and another division would give other shares.", "zero_of_the_shifts": "The blank only adds HfO₂ to HfO₂, which should shift nothing, yet its vacuum step lies 0.26 ± 0.05 V from that of the stack with no layer, for an unknown cause. So the zero of these shifts is unsure by about that much, and those from the blank were mostly more negative than the measured ones. This layer's mean shift is negative from the blank and positive from the stack with no layer, so the calculation doesn't show which way it moves a threshold.", "threshold_shift_of_all_cells_V": {"mean": -0.114, "standard_error": 0.075, "cells": 125, "mean_from_the_stack_with_no_layer": 0.138}, "r2SCAN": {"vacuum_step_hafnia_less_silica_eV": -1.285, "slab_gap_eV": 4.4, "highest_filled_state_shares": {"O": 0.95, "Si": 0.0, "Hf": 0.01, "Zr": 0.04, "P": 0.0}, "lowest_empty_state_shares": {"O": 0.34, "Si": 0.0, "Hf": 0.15, "Zr": 0.5, "P": 0.0}, "threshold_shift_V": -0.111, "largest_force_left_eV_per_angstrom": 0.109, "dopants": {"P": {"effective_coordination_number": 3.98, "oxygen_bond_angstrom": 1.528, "share_of_its_oxygens_on_Si": 0.25, "share_of_its_oxygens_on_Hf": 0.5}, "Zr": {"effective_coordination_number": 5.34, "oxygen_bond_angstrom": 2.096, "share_of_its_oxygens_on_Si": 0.17, "share_of_its_oxygens_on_Hf": 0.57}}, "Si_O_Si_bridges": 45, "oxygens_on_one_Si": 6, "O_O_bonds": 0}, "structure_from_the_learned_potentials": {"cell_angstrom": [10.5, 10.5, 29.0], "elements": "O O Si O Si O O O O O Si Si O O O O O O O Si O O Si O O O O O Si O O O O Si O Si O Si O O Si O O O Si O O O Si O Si Si Si Si Si O O O O O O O O O Si Si Si Si O Si O Si O O O Hf O O O O O O O Hf Hf O O O O O Hf Hf O O O O O O Hf Hf O O Hf O Hf O O Hf Hf O Hf Hf O O Hf O Hf O O Hf O O O O O O Hf O Hf O O Hf O O O Hf O Hf Hf O O Hf Hf O O O Zr O Zr O O O O O Zr O O P O O O Zr Zr O Zr O O O P", "tags": "1110110010000111110001001100101010111010100110110100000000110000011111112122121211122221112122111121111112211221122212222121222211221112112221121111111111111111111111111", "positions_angstrom": [[2.27, 3.818, 11.729], [10.388, 4.748, 9.492], [2.139, 0.469, 9.288], [2.556, 7.418, 8.495], [1.411, 3.519, 13.035], [5.294, 3.091, 12.674], [2.048, 0.667, 7.668], [3.734, 3.728, 5.734], [1.207, 9.672, 9.574], [0.396, 8.59, 7.45], [4.088, 7.032, 8.145], [5.14, 9.681, 6.616], [4.251, 5.845, 7.057], [1.075, 1.29, 15.942], [4.484, 8.512, 11.583], [8.066, 1.754, 12.702], [0.398, 7.302, 9.821], [8.139, 4.291, 11.908], [7.866, 5.01, 7.345], [4.957, 4.532, 6.419], [5.914, 10.472, 7.817], [8.136, 0.053, 9.209], [1.022, 4.642, 8.308], [4.654, 8.32, 7.355], [6.584, 1.907, 10.399], [6.447, 8.75, 9.941], [7.579, 8.41, 7.646], [7.849, 2.363, 8.085], [8.98, 2.89, 11.899], [9.134, 9.117, 5.574], [10.447, 2.977, 12.569], [1.551, 3.405, 7.396], [6.946, 4.441, 9.657], [1.189, 8.236, 8.798], [5.026, 0.651, 11.942], [10.117, 6.076, 10.443], [6.432, 4.252, 15.318], [7.139, 3.821, 8.165], [0.404, 7.536, 14.064], [9.204, 5.132, 5.202], [2.67, 3.286, 10.261], [6.347, 9.361, 5.54], [3.873, 10.435, 5.942], [2.38, 4.572, 9.287], [0.032, 5.975, 13.645], [7.524, 7.031, 5.459], [6.311, 6.422, 11.485], [1.783, 1.943, 9.895], [2.306, 0.413, 6.084], [3.501, 10.453, 10.028], [7.704, 5.474, 5.797], [7.001, 9.549, 8.64], [0.225, 5.644, 5.59], [2.143, 3.384, 5.854], [7.676, 8.526, 6.021], [5.615, 3.677, 7.636], [6.231, 4.824, 5.39], [2.024, 1.841, 5.351], [4.815, 6.75, 9.529], [9.134, 2.229, 10.43], [0.423, 7.21, 5.134], [0.58, 5.734, 7.184], [1.295, 9.807, 5.419], [1.266, 4.502, 5.025], [0.193, 8.676, 5.859], [5.531, 7.638, 10.686], [7.419, 5.368, 10.886], [7.921, 1.61, 9.55], [8.55, 6.386, 10.351], [5.289, 2.144, 11.35], [4.202, 2.796, 10.32], [3.887, 10.055, 11.587], [9.232, 6.813, 22.14], [3.796, 1.853, 16.016], [7.482, 9.565, 23.913], [5.735, 8.276, 23.534], [4.052, 0.267, 20.236], [2.236, 4.293, 21.95], [5.352, 5.294, 18.258], [3.986, 1.883, 23.972], [9.236, 5.105, 18.302], [4.379, 10.055, 15.056], [7.387, 5.432, 20.257], [9.238, 3.034, 23.538], [0.484, 0.449, 22.439], [5.74, 4.284, 21.953], [0.488, 1.883, 23.967], [3.104, 10.082, 17.953], [0.521, 10.213, 20.186], [8.651, 2.307, 17.196], [9.233, 8.277, 23.532], [9.169, 9.411, 19.815], [3.979, 9.567, 23.908], [7.483, 7.125, 23.96], [3.816, 4.489, 15.605], [2.274, 2.557, 14.042], [3.973, 5.337, 20.368], [7.483, 8.24, 20.151], [7.484, 5.694, 22.434], [7.364, 1.419, 18.482], [7.463, 0.253, 20.25], [2.288, 5.181, 18.3], [5.763, 9.3, 19.833], [0.424, 2.804, 19.934], [2.396, 9.462, 19.761], [3.981, 7.127, 23.96], [3.984, 4.322, 23.905], [2.174, 3.818, 19.83], [9.783, 0.669, 16.404], [0.48, 9.568, 23.904], [3.982, 5.696, 22.434], [7.643, 6.704, 18.736], [7.574, 2.911, 19.843], [7.488, 1.881, 23.975], [3.985, 0.449, 22.446], [0.486, 4.324, 23.901], [3.784, 6.68, 18.837], [5.738, 9.535, 21.955], [2.235, 6.815, 22.136], [5.738, 3.031, 23.54], [2.237, 1.563, 22.151], [10.469, 5.944, 12.02], [5.734, 6.809, 22.143], [9.507, 7.662, 18.792], [2.232, 9.539, 21.95], [9.236, 4.288, 21.95], [2.237, 3.035, 23.536], [5.737, 1.56, 22.158], [4.005, 1.425, 18.3], [2.355, 2.593, 18.065], [9.235, 1.563, 22.154], [7.486, 0.446, 22.447], [0.468, 5.402, 20.264], [7.5, 5.986, 16.833], [5.718, 2.572, 18.159], [2.233, 8.279, 23.529], [1.841, 7.657, 19.048], [5.653, 3.985, 19.778], [0.483, 5.698, 22.428], [7.489, 4.321, 23.908], [9.228, 9.538, 21.953], [9.355, 3.926, 19.944], [0.531, 6.274, 18.286], [0.484, 7.128, 23.956], [5.858, 7.637, 15.468], [5.831, 7.818, 18.337], [4.836, 8.883, 16.54], [8.738, 2.922, 14.709], [8.753, 4.449, 16.112], [9.261, 5.573, 14.526], [6.532, 1.596, 14.748], [0.787, 7.058, 16.444], [1.235, 4.882, 13.932], [2.733, 10.311, 12.705], [5.472, 5.839, 16.213], [5.798, 10.473, 18.054], [4.048, 8.207, 20.147], [7.956, 1.698, 14.253], [0.303, 4.204, 16.5], [3.972, 2.826, 19.959], [8.894, 10.441, 18.108], [5.008, 3.039, 14.67], [2.677, 0.375, 14.667], [8.702, 0.452, 14.738], [2.082, 3.363, 16.192], [3.787, 7.156, 16.88], [10.066, 9.153, 15.937], [1.934, 9.036, 15.292], [0.666, 8.217, 15.46]]}, "structure_after_r2SCAN": {"cell_angstrom": [10.5, 10.5, 29.0], "elements": "O O Si O Si O O O O O Si Si O O O O O O O Si O O Si O O O O O Si O O O O Si O Si O Si O O Si O O O Si O O O Si O Si Si Si Si Si O O O O O O O O O Si Si Si Si O Si O Si O O O Hf O O O O O O O Hf Hf O O O O O Hf Hf O O O O O O Hf Hf O O Hf O Hf O O Hf Hf O Hf Hf O O Hf O Hf O O Hf O O O O O O Hf O Hf O O Hf O O O Hf O Hf Hf O O Hf Hf O O O Zr O Zr O O O O O Zr O O P O O O Zr Zr O Zr O O O P", "tags": "1110110010000111110001001100101010111010100110110100000000110000011111112122121211122221112122111121111112211221122212222121222211221112112221121111111111111111111111111", "positions_angstrom": [[2.397, 3.731, 11.703], [10.368, 4.708, 9.453], [2.165, 0.436, 9.27], [2.556, 7.418, 8.495], [1.526, 3.439, 12.995], [5.436, 2.978, 12.624], [2.048, 0.667, 7.668], [3.734, 3.728, 5.734], [1.209, 9.664, 9.584], [0.396, 8.59, 7.45], [4.088, 7.032, 8.145], [5.14, 9.681, 6.616], [4.251, 5.845, 7.057], [1.223, 0.969, 15.789], [4.499, 8.453, 11.55], [8.23, 1.702, 12.687], [0.392, 7.279, 9.791], [8.18, 4.23, 11.881], [7.866, 5.01, 7.345], [4.957, 4.532, 6.419], [5.914, 10.472, 7.817], [8.182, 0.028, 9.164], [1.022, 4.642, 8.308], [4.654, 8.32, 7.355], [6.658, 1.824, 10.393], [6.47, 8.74, 9.945], [7.579, 8.41, 7.646], [7.849, 2.363, 8.085], [9.074, 2.866, 11.852], [9.134, 9.117, 5.574], [10.522, 2.972, 12.546], [1.551, 3.405, 7.396], [6.95, 4.406, 9.666], [1.189, 8.236, 8.798], [5.008, 0.599, 11.876], [10.122, 6.04, 10.395], [6.77, 3.855, 15.222], [7.139, 3.821, 8.165], [0.372, 7.394, 13.944], [9.204, 5.132, 5.202], [2.739, 3.251, 10.214], [6.347, 9.361, 5.54], [3.873, 10.435, 5.942], [2.383, 4.562, 9.29], [0.14, 5.816, 13.54], [7.524, 7.031, 5.459], [6.333, 6.379, 11.483], [1.846, 1.907, 9.892], [2.306, 0.413, 6.084], [3.551, 10.373, 9.924], [7.704, 5.474, 5.797], [7.001, 9.549, 8.64], [0.225, 5.644, 5.59], [2.143, 3.384, 5.854], [7.676, 8.526, 6.021], [5.615, 3.677, 7.636], [6.231, 4.824, 5.39], [2.024, 1.841, 5.351], [4.855, 6.728, 9.503], [9.203, 2.203, 10.383], [0.423, 7.21, 5.134], [0.58, 5.734, 7.184], [1.295, 9.807, 5.419], [1.266, 4.502, 5.025], [0.193, 8.676, 5.859], [5.568, 7.598, 10.671], [7.441, 5.326, 10.887], [7.98, 1.581, 9.517], [8.557, 6.355, 10.346], [5.336, 2.076, 11.279], [4.281, 2.767, 10.244], [3.899, 9.982, 11.49], [9.375, 6.242, 21.796], [3.932, 1.565, 15.808], [7.626, 8.995, 23.57], [5.878, 7.706, 23.19], [4.183, -0.261, 19.909], [2.38, 3.722, 21.606], [5.669, 4.911, 17.967], [4.13, 1.312, 23.629], [9.26, 4.696, 18.03], [4.501, 9.82, 14.795], [7.518, 4.907, 19.956], [9.382, 2.464, 23.194], [0.627, -0.122, 22.096], [5.884, 3.714, 21.61], [0.631, 1.312, 23.623], [3.247, 9.61, 17.628], [0.668, 9.671, 19.834], [8.998, 2.07, 17.463], [9.376, 7.707, 23.189], [9.321, 8.914, 19.44], [4.123, 8.996, 23.564], [7.627, 6.555, 23.617], [4.121, 4.171, 15.432], [2.301, 2.421, 13.99], [4.112, 4.821, 20.014], [7.624, 7.742, 19.823], [7.627, 5.123, 22.09], [7.492, 0.972, 18.3], [7.574, -0.279, 19.942], [2.522, 4.651, 17.904], [5.896, 8.804, 19.492], [0.589, 2.263, 19.685], [2.532, 8.912, 19.418], [4.125, 6.557, 23.616], [4.128, 3.752, 23.562], [2.309, 3.313, 19.527], [9.915, 0.475, 16.189], [0.623, 8.998, 23.561], [4.126, 5.126, 22.09], [7.759, 6.233, 18.467], [7.628, 2.372, 19.739], [7.632, 1.31, 23.631], [4.128, -0.122, 22.102], [0.629, 3.753, 23.558], [3.963, 6.19, 18.491], [5.881, 8.965, 21.612], [2.378, 6.245, 21.792], [5.882, 2.461, 23.197], [2.38, 0.993, 21.808], [10.542, 5.815, 11.928], [5.877, 6.239, 21.8], [9.686, 7.174, 18.49], [2.375, 8.968, 21.606], [9.38, 3.718, 21.607], [2.38, 2.464, 23.192], [5.881, 0.989, 21.815], [4.166, 0.964, 18.06], [2.49, 2.102, 17.828], [9.378, 0.993, 21.81], [7.629, -0.124, 22.103], [0.634, 4.823, 19.858], [7.737, 5.813, 16.474], [5.875, 2.142, 17.858], [2.376, 7.709, 23.186], [2.026, 7.095, 18.731], [5.813, 3.521, 19.478], [0.627, 5.128, 22.084], [7.632, 3.751, 23.565], [9.372, 8.968, 21.61], [9.469, 3.305, 19.532], [0.669, 5.737, 17.924], [0.628, 6.557, 23.612], [5.972, 7.37, 15.098], [5.974, 7.407, 17.963], [4.906, 8.559, 16.218], [9.074, 2.238, 14.968], [8.882, 4.153, 15.96], [9.407, 5.196, 14.35], [6.756, 1.196, 14.662], [0.994, 6.775, 16.21], [1.424, 4.839, 13.837], [2.694, 10.228, 12.54], [5.731, 5.599, 15.913], [5.904, 10.052, 17.748], [4.208, 7.689, 19.818], [8.178, 1.258, 14.158], [0.501, 4.03, 16.397], [4.135, 2.319, 19.682], [8.965, 10.04, 17.797], [5.276, 2.69, 14.595], [2.764, 0.155, 14.519], [8.888, -0.057, 14.442], [2.343, 3.166, 16.102], [3.976, 6.729, 16.554], [10.364, 8.968, 15.904], [2.163, 8.713, 15.039], [0.853, 7.993, 15.314]]}, "run_times": ["melt and quench of 2 cells with the learned potential PET-MAD, 64 runs (169 atoms): 2,249 to 5,240 s each on 4 vCPUs (AMD EPYC, Intel Xeon).", "r²SCAN relaxation, 126 runs (169 atoms): 118 to 813 s each on 16 vCPUs (AMD EPYC, Intel Xeon).", "HSE06 single point, 3 runs (169 atoms): 500 to 731 s each on 16 vCPUs (AMD EPYC)."]}